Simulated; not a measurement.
{"formula": "Cu4AuZn8", "space_group": "I4/mmm", "property": "plasma frequency and Fermi velocity", "method": {"name": "r²SCAN", "program": "The DFT code and BoltzTraP2 26.3.1", "known_error": "In our tests on 28 metals, its plasma frequencies missed the measured ones by 13% in the median and were mostly too high, most of all in the magnets Fe and FeSn, at 1.7 and 2.6 times the measured."}, "notes": ["BoltzTraP2 interpolated the bands from 1881 irreducible k-points. The sums over the Fermi surface are at 300 K, without spin–orbit coupling. The plasma frequency is Drude's, unscreened. All electrons are taken to have one mean free path λ, which isn't calculated. Correlations that make electrons heavier are left out."], "structure": {"cell": {"a": 8.484, "c": 4.932}, "sites": [["Cu", "8f", 0.25, 0.25, 0.25], ["Au", "2a", 0, 0, 0], ["Zn", "8i", 0.3371, 0, 0], ["Zn", "8j", 0.2847, 0.5, 0]], "relaxed_in": "r²SCAN", "starting_structure": "a calculated one from the Alexandria database"}, "values": {"plasma_frequency_eV": 5.61, "rms_fermi_velocity_1e5_m_per_s": 9.53, "resistivity_times_mean_free_path_1e-16_ohm_m2": 15.7, "lowest_plasma_frequency_eV": 5.34, "highest_plasma_frequency_eV": 5.74, "resistivity_times_mean_free_path_along_best_axis_1e-16_ohm_m2": 15.4, "resistivity_times_mean_free_path_along_worst_axis_1e-16_ohm_m2": 16.5}, "ground_state": {"method": "r²SCAN", "program": "dft", "energy_above_hull_meV_per_atom": 63, "magnetic_order": "none"}, "notes_on_the_results": {"notes": ["The plasma frequency is 5.74 eV in the ab plane and 5.34 along c, with a root mean square of 5.61. On their own k-mesh, these sums have 0.18 states per eV and atom at the Fermi level.", "The resistivity times λ is 15.4 × 10⁻¹⁶ Ω m² in the ab plane and 16.5 along c, with a harmonic mean of 15.7."]}, "run_times": {"this_property": ["r²SCAN single point with band energies (13 atoms, 256 k-points, bands at 51 k-points): 45 s on 4 vCPUs (Intel Xeon).", "r²SCAN single point with band energies, 9 runs (13 atoms, 256 k-points): from 8 s (bands at 120 k-points) to 79 s (bands at 780 k-points) on 16 vCPUs, summing to 4.9 min.", "BoltzTraP2, band interpolation and Boltzmann transport, 5 runs (13 atoms, 6 bands): from 8 s (51 irreducible k-points) to 40 s (1,881 irreducible k-points) on 4 vCPUs (AMD EPYC), summing to 89 s.", "Together these used 87 vCPU-minutes."]}}